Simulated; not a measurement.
{"material": "perovskite BaTiO₃ with 4 Ca for Ba and 4 Zr for Ti in 8 formula units, with its cations in a quasi-random order, stress-free", "wanted": "its permittivity, soft modes and gap, as a capacitor's dielectric", "series": ["perovskite ATiO₃ with 4 Ca for A and 4 Zr for Ti in 8 formula units, with its cations in a quasi-random order, stress-free: A changes", "perovskite BaTiO₃ with 4 M for Ba and 4 Zr for Ti in 8 formula units, with its cations in a quasi-random order, stress-free: M changes", "perovskite BaTiO₃ with n times 1 Ca for Ba and 1 Zr for Ti, with its cations in a quasi-random order, stress-free: the share changes", "perovskite BaTiO₃ with 4 Ca for Ba and 4 M for Ti in 8 formula units, with its cations in a quasi-random order, stress-free: M changes", "perovskite BaTiO₃ with 4 Ca for Ba in 8 formula units, made neutral, with its cations in a quasi-random order, stress-free: what makes it neutral changes"], "method": "Plane-wave PAW DFT in VASP 6.6.1 (a patched build, r10), at 0 K and without spin, in a neutral periodic cell, Ba₄Ca₄Ti₄Zr₄O₂₄. It has a cutoff of 600 eV, mostly the GW potentials, a correction for Pulay stress, and 8 k-points, moved a quarter of a step off Γ. Its cations' order is the one in that cell whose pair correlations are nearest to a random alloy's. The learned potential PET-MAD searched for distortions from 34 shaken starts, and PBEsol relaxed its lowest 3 minima and went on from the lowest. As the cell repeats, its added Ca and Zr atoms form an endless network of sites under 4 Å apart. Each functional relaxed the atoms and the lattice itself, and went on downhill wherever a vibration at Γ was unstable, alone or with a strain, whose stiffness was taken from the learned potential. So only distortions with this cell's period were tried. Force constants are by central differences: along all 117 directions in PBEsol, and along the soft and polar ones (22 in r²SCAN+rVV10 and 25 in the LDA) in the others, with PBEsol's between the rest. Optical permittivities and Born charges are by perturbation theory, which VASP doesn't have for meta-GGAs. So each permittivity that is labelled r²SCAN+rVV10 has that functional's structure and forces, but PBEsol's optical part and Born charges on that structure. For fields of 1 MV/cm, the atoms are relaxed at fixed strain under the field's forces on their zero-field Born charges, with the symmetry that the field leaves. Gaps are on a finer mesh through Γ. A hybrid's is for the r²SCAN+rVV10 structure, as PBEsol's gap there plus the hybrid's change from it on a coarse mesh. The dielectric-dependent hybrid is PBE0 with its share of exact exchange set to 1 over PBEsol's mean optical permittivity there.", "definitions": "Permittivities are relative and at fixed strain, for one domain with classical ions at 0 K, and have no part from moving walls, hopping defects or carriers. a, b and c are the conventional axes of the ideal perovskite structure, as this cell deforms them. Where it shears them, values along a, b and c are along the three perpendicular directions that lie nearest to them. A mean is a third of the trace. A numerical range is for every force constant being 0.1 eV/Å² stiffer or softer, and a permittivity is given as over a value where a direction that carries a dipole is too flat to resolve. The permittivity between two fields is the change in electric displacement over the change in field, each applied to the relaxed cell. An axis's soft mode is the lowest transverse vibration that gives at least a tenth of the ions' permittivity along it, or else the one that gives most. Where several give about a tenth, a slight change in the forces can change which that is. A negative frequency is an imaginary one. A polar distortion is one that allows a polarisation which the ions on their ideal sites wouldn't, and may be only a dopant's off-centring. Shifts are from the nearest ideal sites, less the anions' mean shift. Their polarisation has no part from the electrons, and includes that of the atoms that move around a dopant or vacancy, which isn't ferroelectricity. Space groups hold within 0.012 Å, and coordinations are Hoppe's effective ones. A cell's framework is the bonds of the cations on Ti's sites, up to 1.3 times each one's mean length. The cell counts as its phase while it keeps most of the ideal framework's bonds, gains few others, and keeps roughly its shape, so it may be tilted, distorted, or rebuilt around a dopant.", "known_errors": ["Against measurements, where the first method is judged by marks that were set beforehand. In these checks alone, a cell with any polar distortion counts as having a 1/ε of 0, since none of the measured crystals is ferroelectric.", "1/ε of titanates and KTaO₃ at room temperature, in r²SCAN+rVV10, PBEsol and the LDA: 5 values are off by a mean 46%, 61% and 32%, or with signs −43%, −61% and −12% (mark 20%). That misses. Scored again afterwards, with each polar cell's own permittivity: 5 values are off by a mean 36%, 42% and 32%, or with signs −33%, −41% and −12%.", "1/ε of rutile, titanates and BaZrO₃ under 50 K, in r²SCAN+rVV10, PBEsol and the LDA: 6 values are off by a mean 32%, 49% and 31%, or with signs −27%, −49% and −2.7% (mark 20%). That misses.", "1/ε between undoped oxides or their axes, in r²SCAN+rVV10, PBEsol and the LDA: 20 changes are off by 23%, 24% and 26% of their mean size (mark 50%); the sign is right in 20, 20 and 20 of 20 (mark 80%). That passes. Scored again afterwards, with each polar cell's own permittivity: 20 changes are off by 24%, 26% and 26% of their mean size; the sign is right in 20, 19 and 20 of 20.", "1/ε with doping or alloying, in rutile, perovskites and MgO, where Al in rutile has only a sign, in r²SCAN+rVV10, PBEsol and the LDA: 7 changes are off by 132%, 122% and 136% of their mean size (mark 50%); the sign is right in 8, 5 and 7 of 10 (mark 80%). That misses. Scored again afterwards, with each polar cell's own permittivity: 7 changes are off by 62%, 72% and 63% of their mean size; the sign is right in 8, 6 and 7 of 10.", "Whether a crystal, alloy or strained film is ferroelectric when cold, in r²SCAN+rVV10, PBEsol and the LDA: it's right in 17, 15 and 17 of 19 (mark 80%). That passes.", "SrTiO₃'s permittivity between ±1 MV/cm at room temperature, from a fit that is probably extrapolated, and which of two directions in rutile a field lowers more, in r²SCAN+rVV10, PBEsol and the LDA: 1 value is off by 39%, 54% and 17%, or with signs 39%, 54% and 17% (mark 30%); the sign is right in 1, 1 and 1 of 1 (mark 100%). That misses.", "Undoped oxides' soft modes at room temperature, in r²SCAN+rVV10, PBEsol and the LDA: 11 values are off by a mean 17%, 27% and 15%, or with signs −14%, −27% and −9% (mark 15%). That misses.", "Undoped oxides' lattice constants at room temperature, in r²SCAN+rVV10, PBEsol and the LDA: 12 values are off by a mean 0.2%, 0.3% and 1.2%, or with signs −0.2%, −0.3% and −1.2% (mark 0.5%). That passes.", "Undoped oxides' optical permittivity, which for the first method is PBEsol's on its structure, in r²SCAN+rVV10, PBEsol and the LDA: 7 values are off by a mean 15%, 16% and 15%, or with signs 15%, 16% and 15% (mark 10%). That misses.", "Undoped oxides' gaps, mostly optical ones, in HSE06, the dielectric-dependent hybrid, r²SCAN+rVV10, PBEsol and the LDA: 18 values are off by a mean 8%, 6%, 29%, 42% and 40%, or with signs −2.6%, 3.0%, −29%, −42% and −40% (mark 10%); 11 changes are off by 38%, 20%, 38%, 48% and 43% of their mean size (mark 50%); the sign is right in 10, 11, 10, 9 and 10 of 11 (mark 80%). That passes.", "A ferroelectric cell's permittivity is that of one frozen domain. So a dopant or strain that makes it more polar can lower it here, and yet raise it at room temperature, by bringing the Curie point nearer. No such permittivity has a check against measurements.", "A finer k-mesh moved a soft mode's force constant by up to 0.1 eV/Å² in rutile, anatase and SrTiO₃, which is about 3% of a permittivity of 100, and 30% of one of 1,000. Equivalent axes can differ by as much. Four cases were repeated whole on finer meshes, which moved their gaps by under 1%.", "In the first 63 repeats in Quantum ESPRESSO, with other potentials, PBEsol's 1/ε differed by a median 3%. Soft crystals differed more: KTaO₃'s permittivity was about 330 here and 2,500 there, and BaO's 109 and 75.", "A doped cell is one arrangement, and not an average over them. So the arrangement, and the cell's shape, can decide the sign of a change, and of a trend with the share.", "The learned potential slightly favours polar forms. Of the first 135 cells that were searched again from another seed, two ended lower, by 1 and 4 meV per formula unit. "], "doubts": ["Some of these results are doubtful; see the notes after them."], "static_permittivity_along_a_b_c": {"r²SCAN+rVV10": [49.0, 32.4, 163], "PBEsol": [51.7, 34.5, 185], "LDA": [46.1, 34.3, 204]}, "principal_static_permittivities": {"r²SCAN+rVV10": [32.0, 46.0, 167], "PBEsol": [33.0, 46.9, 192], "LDA": [32.6, 44.5, 207]}, "optical_permittivity_along_a_b_c": {"PBEsol on the r²SCAN+rVV10 structure": [5.26, 5.06, 5.31], "PBEsol": [5.26, 5.05, 5.29], "LDA": [5.33, 5.13, 5.36]}, "along c (the most polarisable axis in PBEsol)": {"static_permittivity's_numerical_range": {"r²SCAN+rVV10": [132, 227], "PBEsol": [130, 494], "LDA": [154, 356]}, "permittivity_between_fields_of_±1_MV_per_cm": {"r²SCAN+rVV10": 118, "PBEsol": 137, "LDA": 119}, "polarisation_gained_in_each_field_uC_per_cm2": {"r²SCAN+rVV10": [7.45, 13.21], "PBEsol": [7.68, 16.37], "LDA": [9.93, 10.89]}, "energy_stored_in_each_field_J_per_cm3": {"r²SCAN+rVV10": [3.16, 3.79], "PBEsol": [3.14, 4.58], "LDA": [3.83, 4.63]}}, "soft_mode_along_a_b_c_per_cm": {"r²SCAN+rVV10": [83, 193, 48], "PBEsol": [35, 106, 35], "LDA": [82, 108, 41]}, "its_share_of_the_ions'_permittivity": {"r²SCAN+rVV10": [0.09, 0.07, 0.64], "PBEsol": [0.08, 0.1, 0.69], "LDA": [0.08, 0.1, 0.66]}, "the_cell's_lowest_and_highest_optical_vibration_per_cm": {"PBEsol": [36, 795]}, "gap_eV": {"r²SCAN+rVV10": 2.99, "PBEsol": 2.6, "LDA": 2.54, "HSE06": 4.14, "dielectric-dependent hybrid": 4.35}, "dielectric-dependent_hybrid's_share_of_exact_exchange": 0.192, "space_group": {"r²SCAN+rVV10": "P1, with a polar distortion", "PBEsol": "P1, with a polar distortion", "LDA": "P1, with a polar distortion"}, "a_b_c_A": {"r²SCAN+rVV10": [4.014, 4.083, 3.981], "PBEsol": [4.003, 4.077, 3.969], "LDA": [3.969, 4.029, 3.934]}, "angles_deg": {"r²SCAN+rVV10": [90.0, 90.1, 90.0], "PBEsol": [90.0, 90.1, 90.1], "LDA": [90.0, 90.1, 90.0]}, "volume_per_formula_unit_A3": {"r²SCAN+rVV10": 65.25, "PBEsol": 64.76, "LDA": 62.91}, "mean_polar_shift_of_Ti_along_a_b_c_A": {"r²SCAN+rVV10": [-0.07, 0.213, 0.05], "PBEsol": [-0.072, 0.219, 0.06], "LDA": [-0.067, 0.202, 0.035]}, "mean_angle_at_the_anions_that_join_octahedra_deg": {"r²SCAN+rVV10": 159.2, "PBEsol": 158.6, "LDA": 158.1}, "what_explains_them_in_r²SCAN+rVV10": {"by_element": {"Ba": {"mean_bond_A": 2.812, "shortest_bond_A": 2.615, "coordination": 10.4, "largest_shift_A": 0.18, "mean_PBEsol_born_charge_along_a_b_c_e": [2.71, 2.84, 2.69]}, "Ca": {"mean_bond_A": 2.526, "shortest_bond_A": 2.344, "coordination": 7.4, "largest_shift_A": 0.62, "mean_PBEsol_born_charge_along_a_b_c_e": [2.58, 2.51, 2.56]}, "Ti": {"mean_bond_A": 1.934, "shortest_bond_A": 1.789, "coordination": 4.9, "largest_shift_A": 0.29, "mean_PBEsol_born_charge_along_a_b_c_e": [5.89, 5.16, 6.14]}, "Zr": {"mean_bond_A": 2.083, "shortest_bond_A": 2.004, "coordination": 5.8, "largest_shift_A": 0.16, "mean_PBEsol_born_charge_along_a_b_c_e": [6.13, 5.82, 6.14]}, "O": {"largest_shift_A": 0.6, "mean_PBEsol_born_charge_along_a_b_c_e": [-2.88, -2.72, -2.92]}}, "framework's_bonds": {"ideal": 48, "lost": 0, "new": 0}, "valence_edge": {"over_the_mean_potential_at_the_oxygen_cores_eV": 121.88, "elements'_shares": {"O": 0.97}}, "conduction_edge": {"over_the_mean_potential_at_the_oxygen_cores_eV": 124.87, "elements'_shares": {"Ti": 0.82, "Zr": 0.09, "O": 0.07}}}, "changes": {"from": "perovskite BaTiO₃, stress-free", "1000 over the mean static permittivity": {"r²SCAN+rVV10": -8.2, "PBEsol": -6.9, "LDA": -0.7, "methods_agree_on_the_sign": "yes"}, "the permittivity between fields of ±1 MV/cm along the most polarisable axis": {"r²SCAN+rVV10": 64.6, "PBEsol": 70.6, "LDA": -140.0, "methods_agree_on_the_sign": "no"}, "the gap, in eV": {"r²SCAN+rVV10": 0.24, "PBEsol": 0.28, "LDA": 0.41, "HSE06": 0.27, "dielectric-dependent hybrid": 0.47, "methods_agree_on_the_sign": "yes"}}, "r²SCAN+rVV10_structure": {"cell_A": [[8.029, -0.003, -0.007], [-0.003, 8.166, 0.0], [-0.007, 0.0, 7.962]], "fractional_positions": {"Ba": "0.0024 0.0132 0.0007; 0.0087 0.0067 0.5000; 0.0026 0.4990 0.0005; 0.4970 0.0019 0.5012", "Ca": "0.0024 0.5466 0.5015; 0.4966 0.0669 0.0049; 0.4900 0.4907 0.0063; 0.4550 0.4955 0.5038", "Ti": "0.2390 0.2626 0.2595; 0.2470 0.2738 0.7478; 0.2553 0.7620 0.7561; 0.7373 0.2723 0.2578", "Zr": "0.2586 0.7538 0.2437; 0.7491 0.2595 0.7434; 0.7409 0.7527 0.2451; 0.7382 0.7455 0.7521", "O": "0.2688 0.2742 0.9968; 0.0127 0.2276 0.2451; 0.2878 0.0038 0.2223; 0.2606 0.2313 0.4984; 0.0127 0.2242 0.7539; 0.2863 0.9840 0.7787; 0.2850 0.7003 0.9908; 0.0022 0.7616 0.2240; 0.2224 0.4884 0.2833; 0.2279 0.7574 0.5070; 0.0128 0.7638 0.7750; 0.2195 0.4888 0.7139; 0.7357 0.2805 0.0073; 0.5046 0.2908 0.2529; 0.7104 0.9979 0.2095; 0.7489 0.2103 0.4888; 0.4928 0.2870 0.7448; 0.7141 0.9981 0.7881; 0.7137 0.6798 0.9994; 0.4997 0.6884 0.2905; 0.7932 0.4855 0.2904; 0.7828 0.7749 0.4992; 0.4904 0.7012 0.7114; 0.7952 0.4976 0.7037"}}, "notes_on_the_results": {"doubts": ["In r²SCAN+rVV10, PBEsol and the LDA a vibration that carries a dipole is so soft that the static permittivity along c (the most polarisable axis in PBEsol) is uncertain by more than 20%.", "In r²SCAN+rVV10 and PBEsol a field of 1 MV/cm seems to switch the cell to another polarisation or form, which may even lie slightly lower, so the permittivity between the fields includes that jump, and may not be reversible.", "In r²SCAN+rVV10, PBEsol and the LDA the cell is polar, so its permittivity may be a frozen ferroelectric's, and far from that at room temperature."]}, "run_times": ["a search with the learned potential PET-MAD, 3 runs (20 to 40 atoms): 64 to 213 s each on 16 vCPUs (AMD EPYC).", "PBEsol relaxation in VASP, 4 runs (40 atoms): 271 to 484 s each on 32 vCPUs (AMD EPYC, Intel Xeon).", "PBEsol forces on displaced atoms in VASP, 13 runs (40 atoms): 1,482 to 2,493 s each on 32 vCPUs (AMD EPYC, Intel Xeon).", "r²SCAN+rVV10 relaxation in VASP, 2 runs (40 atoms): 1,037 to 1,807 s each on 32 vCPUs (AMD EPYC).", "PBEsol permittivity and Born charges by perturbation theory in VASP, 2 runs (40 atoms): 1,683 to 1,742 s each on 32 vCPUs (AMD EPYC, Intel Xeon).", "r²SCAN+rVV10 forces on displaced atoms in VASP, 10 runs (40 atoms): 835 to 1,674 s each on 32 vCPUs (AMD EPYC, Intel Xeon).", "r²SCAN+rVV10 relaxation under constant forces in VASP, 5 runs (40 atoms): 1,197 to 1,886 s each on 32 vCPUs (AMD EPYC).", "r²SCAN+rVV10 levels on a fine mesh in VASP (40 atoms): 705 s on 32 vCPUs (Intel Xeon).", "PBEsol relaxation under constant forces in VASP, 3 runs (40 atoms): 348 to 1,287 s each on 32 vCPUs (AMD EPYC, Intel Xeon).", "PBEsol levels on a fine mesh in VASP, 2 runs (40 atoms): 550 to 643 s each on 32 vCPUs (AMD EPYC, Intel Xeon).", "LDA relaxation in VASP (40 atoms): 899 s on 32 vCPUs (AMD EPYC).", "LDA forces on displaced atoms in VASP, 5 runs (40 atoms): 271 to 1,924 s each on 32 vCPUs (AMD EPYC, Intel Xeon).", "LDA permittivity and Born charges by perturbation theory in VASP (40 atoms): 1,792 s on 32 vCPUs (Intel Xeon).", "LDA relaxation under constant forces in VASP, 2 runs (40 atoms): 736 to 910 s each on 32 vCPUs (AMD EPYC).", "LDA levels on a fine mesh in VASP (40 atoms): 567 s on 32 vCPUs (AMD EPYC).", "HSE06 single point in VASP, 3 runs (20 to 40 atoms): 410 to 1,212 s each on 32 vCPUs (AMD EPYC).", "dielectric-dependent hybrid single point in VASP (40 atoms): 1,042 s on 32 vCPUs (AMD EPYC).", "PBEsol relaxation in VASP, 6 runs (20 atoms): 86 to 265 s each on 16 vCPUs (AMD EPYC, Intel Xeon).", "PBEsol forces on displaced atoms in VASP, 4 runs (20 atoms): 560 to 845 s each on 16 vCPUs (AMD EPYC).", "r²SCAN+rVV10 relaxation in VASP, 2 runs (20 atoms): 628 to 686 s each on 16 vCPUs (AMD EPYC).", "PBEsol permittivity and Born charges by perturbation theory in VASP, 2 runs (20 atoms): 764 to 1,120 s each on 16 vCPUs (AMD EPYC, Intel Xeon).", "r²SCAN+rVV10 forces on displaced atoms in VASP, 4 runs (20 atoms): 710 to 871 s each on 16 vCPUs (AMD EPYC).", "LDA relaxation in VASP, 2 runs (20 atoms): 154 to 174 s each on 16 vCPUs (AMD EPYC, Intel Xeon).", "LDA forces on displaced atoms in VASP, 2 runs (20 atoms): 442 to 547 s each on 16 vCPUs (AMD EPYC).", "PBEsol levels on a fine mesh in VASP, 2 runs (20 atoms): 126 to 291 s each on 16 vCPUs (AMD EPYC)."]}